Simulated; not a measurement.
{"formula": "RbZnP3O9", "space_group": "R32", "property": "dielectric response", "method": {"name": "r²SCAN perturbation theory, at 0 K", "program": "dft", "known_error": "In our tests against measurements, in r²SCAN, electronic permittivities of main-group and closed-shell compounds were typically 4% too high (65 crystals)."}, "notes": ["The indices and the reflectance, at normal incidence, hold well below the gap and above the vibrations, and the polarisability is by Clausius and Mossotti's relation. A single permittivity is a mean over directions, and the single index and the reflectance follow from the mean electronic permittivity. The principal indices are listed lowest first, and the birefringence is their spread.", "Tensors have x along a and y in the plane of a and b, and a Born tensor is that of the atom at its site's listed position, with a row for each direction of the field. An element's sites are numbered in the structure's order.", "The listed frequencies are harmonic, at Γ and transverse, with each degenerate set given once, and a negative one is imaginary. Stability away from Γ wasn't calculated.", "The remaining notes are on the crystal's structure and ground state.", "The gap in r²SCAN is typically 20 to 30% too narrow, by our tests."], "values": {"static_permittivity": null, "electronic_permittivity": 2.27, "ionic_permittivity": null, "refractive_index": 1.51, "principal_refractive_indices": [1.501, 1.501, 1.514], "birefringence": 0.012, "reflectance_below_the_gap": 0.041, "electronic_polarisability_Å3_per_formula_unit": 15.9, "static_permittivity_tensor": null, "electronic_permittivity_tensor": [[2.25, 0, 0], [0, 2.25, 0], [0, 0, 2.29]], "born_charges_e": [{"site": "Rb", "mean": 1.24, "tensor": [[1.11, 0, 0], [0, 1.11, 0], [0, 0, 1.49]]}, {"site": "Zn", "mean": 2.45, "tensor": [[2.6, 0, 0], [0, 2.6, 0], [0, 0, 2.16]]}, {"site": "P", "mean": 3.52, "tensor": [[3.13, 0, 0], [0, 3.57, -0.51], [0, -0.27, 3.85]]}, {"site": "O1", "mean": -1.77, "tensor": [[-1.1, 0, 0], [0, -1.59, -1.08], [0, -1.33, -2.62]]}, {"site": "O2", "mean": -1.49, "tensor": [[-2.27, 0.24, 0.21], [0.1, -0.98, -0.07], [0.25, -0.12, -1.22]]}], "infrared_active_frequencies_cm-1": [-81, 45, 107, 109, 149, 166, 240, 247, 287, 358, 393, 418, 490, 510, 576, 733, 873, 1028, 1092, 1264, 1264], "permittivity_that_each_adds": null, "other_optical_frequencies_cm-1": [189, 330, 504, 674, 1174], "highest_polar_longitudinal_frequency_cm-1": 1324}, "structure": {"cell": {"a": 10.273, "c": 7.351}, "sites": [["Rb", "3a", 0, 0, 0], ["Zn", "3b", 0, 0, 0.5], ["P", "9d", 0.4298, 0, 0], ["O", "9e", 0.3422, 0, 0.5], ["O", "18f", 0.0921, 0.9033, 0.3342]], "relaxed_in": "r²SCAN", "starting_structure": "a calculated one from the Materials Cloud three-dimensional crystals database, as copied in the data set Massive Atomic Diversity"}, "ground_state": {"method": "r²SCAN", "program": "dft", "energy_above_hull_meV_per_atom": 8, "magnetic_order": "none"}, "notes_on_the_results": {"notes": ["The static permittivity is too unsure to count as a result. A vibration at Γ is imaginary, at 81i cm⁻¹, so in r²SCAN the crystal would distort, unless zero-point motion or heat holds it. The ions' response holds only at a minimum. Moving the atoms along the vibration at 81i cm⁻¹ would lower the space group to R3. From the electrons and the real vibrations alone, the static permittivity would be 5.75 in the plane of a and b and 5.62 along c, with a mean of 5.71.", "The lowest optical vibration's kinetic energy is 91% O, and the highest one's 55% O and 45% P.", "By site, the lowest vibration's kinetic energy is 75% O1 and 16% O2.", "The remaining notes are on the crystal's structure and ground state.", "The crystal lies 8 meV per atom above another structure of this formula, one from OQMD in space group R3."]}, "run_times": {"this_property": ["r²SCAN DFPT Γ-point phonons, permittivity and Born charges with their ground state (14 atoms, 54 k-points, further k-points of its own for the field's response): 28 s on 16 vCPUs (AMD EPYC)."]}}